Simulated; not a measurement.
{"formula": "KCaNiCl6", "space_group": "C2", "property": "magnetic ground state among collinear orders", "method": {"name": "r²SCAN+U+rVV10 (U = 2.4 eV on Ni)", "program": "dft", "known_error": "On oxides and halides with a U in our tests, it told rightly whether a magnet has a net moment or is an antiferromagnet in 158 of 184, missed measured ordered moments by 0.3 μB on average, and gave an order to 10 of 11 that really have none. Its competing phases and elements may have used any of our builds. Put on one zero, their energies agreed within 0.13 meV per atom in nine of ten, but about one magnetic run in fifty ended in another state."}, "notes": ["The moments are spins alone, and a site's is that within a sphere whose radius is about 0.4 of its atom's shortest bond.", "A label such as Cl1 counts that element's sites, in the structure's order.", "In our tests on five chlorides and bromides, the gap in r²SCAN with a U was up to 1.5 eV too narrow."], "caution": "Some of these results are doubtful; see the notes after them.", "values": {"magnetic_order": "antiferromagnetic", "kind_of_order_is_decided_in_this_method": true, "net_moment_μB_per_formula_unit": 0.0, "site_moments_μB": {"Ni": [1.15, -1.15], "Cl1": [0.06, -0.06], "Cl2": [0.05, -0.05], "Cl3": [0.08, -0.08]}, "list_of_orders": [{"order": "the ground state's order (spins opposed in all of the Ni–Ni pairs at 6.44 Å and all at 6.63 Å)", "energy_meV_per_magnetic_atom": -1.1}, {"order": "spins opposed in all of the Ni–Ni pairs at 6.44 Å and none at 6.63 Å", "energy_meV_per_magnetic_atom": -0.8}, {"order": "spins opposed in half of the Ni–Ni pairs at 6.44 Å and none at 6.63 Å", "energy_meV_per_magnetic_atom": -0.6}, {"order": "spins opposed in half of the Ni–Ni pairs at 6.44 Å and all at 6.63 Å", "energy_meV_per_magnetic_atom": -0.5}, {"order": "parallel spins", "energy_meV_per_magnetic_atom": 0}]}, "structure": {"cell": {"a": 6.862, "b": 10.889, "c": 6.626, "beta": 92.76}, "sites": [["K", "2a", 0, 0, 0], ["Ca", "2b", 0, 0.6807, 0.5], ["Ni", "2b", 0, 0.3298, 0.5], ["Cl", "4c", 0.1407, 0.4761, 0.6983], ["Cl", "4c", 0.1558, 0.1865, 0.6937], ["Cl", "4c", 0.225, 0.8234, 0.7359]], "relaxed_in": "r²SCAN+U+rVV10 (U = 2.4 eV on Ni)", "starting_structure": "a calculated one from the Alexandria database"}, "ground_state": {"method": "r²SCAN+U+rVV10", "program": "dft", "energy_above_hull_meV_per_atom": 136}, "notes_on_the_results": {"notes": ["By their coarse meshes of k-points, the list's energies can be several meV off.", "Spins are opposed in all of the Ni–Ni pairs at 6.44 Å and in all at 6.63 Å. With its spins parallel, the net moment is 1.00 μB per formula unit, which counts the spin outside the spheres too.", "This is the lowest state found from seven collinear starts. The list's distances and energies, per Ni, are from rougher runs with fewer k-points, on the structure relaxed from parallel spins. With the full k-points, and relaxed only where that promised a gain, this state lies 1.1 meV per Ni below parallel spins. Relaxing this order promised next to no gain, so its structure is the one to which the parallel start relaxed. The list leaves out further states, from +0.2 up.", "The electrons with a U may settle in several states, and this is the lowest that a search found in this cell."]}}